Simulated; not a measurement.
{"formula": "Y5Ru4Cu", "space_group": "P4/mmm", "property": "optical response and colour of a metal", "method": {"name": "r²SCAN", "program": "dft", "known_error": "In our tests on 21 metals, its reflectance near 633 nm missed the measured one by 4 percentage points in the median, but by 19 to 28 in copper, TiN and AuAl₂, and in an earlier test by 38 in VN."}, "notes": ["The spectrum is that of independent particles, without local fields or spin–orbit coupling. The free electrons' damping isn't calculated, but taken as 0.1 eV. The transitions between bands are smeared by 0.1 eV, and their lifetimes, which would smooth peaks and dips, are left out.", "A reflectance is a flat surface's at normal incidence, and the colour is that of its mirror reflection in daylight. They and ε are means over polarisations. The film is free-standing and has that mean ε, and the sunlight is AM1.5G. The sphere is far smaller than the wavelength, and a value for a range is a mean over photon energy. The dip is the lowest clear local minimum from 390 to 750 nm, and its place is only rough.", "The lowest plasmon is taken as the first energy at which ε₁ rises through zero with an ε₂ under 2, or under 5 if that zero is sharp. The strongest peak of energy loss can lie far higher. Over 8 eV ε₁ often grazes zero, so the plasmon can be many eV wide, and another zero could have counted. Its energy hasn't been tested against measurement."], "structure": {"cell": {"a": 3.408, "c": 17.064}, "sites": [["Y", "1a", 0, 0, 0], ["Y", "2g", 0, 0, 0.1972], ["Y", "2g", 0, 0, 0.3935], ["Ru", "2h", 0.5, 0.5, 0.0993], ["Ru", "2h", 0.5, 0.5, 0.3008], ["Cu", "1d", 0.5, 0.5, 0.5]], "relaxed_in": "r²SCAN", "starting_structure": "a calculated one from the Alexandria database"}, "values": {"unscreened_plasma_energy_of_free_electrons_eV": 5.11, "least_unscreened_plasma_energy_over_polarisations_eV": 5.02, "polarisation_of_plasmon_and_onset": "none, as they are those of the mean ε", "lowest_plasmon_eV": 11.65, "interband_onset_eV": null, "reflectance_percent": {"450 nm": 37, "550 nm": 52, "633 nm": 49, "650 nm": 50}, "permittivity_at_633_nm": {"ε1": -0.43, "ε2": 14}, "dip_in_reflectance": {"wavelength_nm": 410, "reflectance_percent": 36}, "interband_ε2": {"0.5 eV": 75, "0.75 eV": 34, "1 eV": 19, "1.25 eV": 17, "1.5 eV": 14, "2 eV": 14, "3 eV": 9.0, "5 eV": 9.8}, "plasmonic_quality_−ε1/ε2_at_633_nm": 0.03, "colour_CIELAB": {"L*": 76, "a*": -5, "b*": 13, "C*": 14}, "sunlight_absorbed_by_an_opaque_piece_percent": 40, "daylight_through_a_10_nm_film_percent": 32, "width_of_hyperbolic_range_eV": 0.0, "absorption_of_a_small_sphere_in_water_um2_per_um3": {"400 to 700 nm": 21, "700 to 1350 nm": 7.1}, "mean_interband_ε2_from_800_to_2500_nm": 27}, "ground_state": {"method": "r²SCAN", "program": "dft", "energy_above_hull_meV_per_atom": 20, "magnetic_order": "none"}, "notes_on_the_results": {"notes": ["The free electrons' plasma energy is 5.11 eV (5.0 across c and 5.3 along c). The mean ε₁ first rises through zero at 2.02 eV, but with an ε₂ of 14 that is too damped to count as a plasmon. The lowest zero that is sharp, or has little loss, is the plasmon at 11.65 eV.", "Up to 8 eV, the mean ε₂ of the transitions between bands has a local peak of 15 at 4.2 eV. It is already over 1 at 0.3 eV, the lowest energy that is looked at, so no onset is given. A clear window, in which it stays under 1 just above the plasmon, is looked for only where the plasmon lies under 5 eV.", "At 633 nm, by axis, ε is 1.3 + 15i across c and −3.8 + 11i along c. Depending on the polarisation, it reflects 48% across c and 52% along c, a contrast of 5 points by the unrounded values.", "Between 0.5 and 5 eV, a small sphere of it in water absorbs with its most prominent peak at 2.65 eV, where its cross-section for each volume is 27 μm² per μm³ and ε is 0.54 + 8.0i for the polarisation that absorbs most. By 5 eV that cross-section has risen further, to 54. The sphere's plasmon needs ε₁ near −3.5 and a small ε₂.", "From 1.87 eV to 2.12 eV, ε₁ is negative for one polarisation and positive for another, and that is the widest of several such stretches. But to count as hyperbolic it has to be larger in size than ε₂ in both, and no such range is 0.05 eV wide. Within that stretch it comes nearest at 2.00 eV, where ε is 1.6 + 16i across c and −3.3 + 11i along c."]}, "run_times": {"this_property": ["r²SCAN single point with independent-particle optics (10 atoms, 324 k-points, 162-point k-mesh for the optics, 174 bands, k·p interpolation between the k-points): 1.9 min on 4 vCPUs (AMD EPYC)."]}}